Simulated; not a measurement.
{"formula": "Ti5TaAl4", "space_group": "P4/mmm", "property": "Bader charges", "method": {"name": "r²SCAN, with Bader's analysis of the density", "program": "our DFT code", "known_error": "In our tests on over 100 crystals, our DFT code's and VASP's mean charges of an element differed by 0.01 e in the median, and by about 0.3 e at most, in perchlorates, where our DFT code's match a calculation with all the electrons."}, "notes": ["Sites are numbered by element in the order of the structure's list, and are given only where an element's atoms differ by 0.05 e or more.", "A Bader charge is not an oxidation state: in a salt it's usually smaller, and in an alloy it also counts how the atoms share the space.", "Our own script averages the atoms' charges, and gives any maximum of the density on a bond between two like atoms of a non-metal or metalloid to those atoms.", "Electrons between the atoms, as in an electride, count as an atom's unless the density has a maximum there.", "The values leave out spin–orbit coupling.", "The remaining notes are on the crystal's structure and ground state.", "r²SCAN can give a metal moments that are too large, or that the real one lacks, and can choose the wrong order."], "caution": "The crystal's structure or ground state is in some doubt; see the notes after the results.", "values": {"mean_charges_e": {"Ti": 0.82, "Ta": -0.95, "Al": -0.78}, "charges_of_unlike_sites_e": {"Ti1": 0.76, "Ti2": 0.75, "Ti3": 0.91}, "mean_basin_volumes_Å3": {"Ti": 12.8, "Ta": 23.1, "Al": 19.5}}, "structure": {"cell": {"a": 3.333, "c": 14.855}, "sites": [["Ti", "1a", 0, 0, 0], ["Ti", "2g", 0, 0, 0.1953], ["Ti", "2g", 0, 0, 0.3973], ["Ta", "1d", 0.5, 0.5, 0.5], ["Al", "2h", 0.5, 0.5, 0.0975], ["Al", "2h", 0.5, 0.5, 0.297]], "relaxed_in": "r²SCAN", "starting_structure": "a calculated one from the Alexandria database"}, "ground_state": {"method": "r²SCAN", "program": "our DFT code", "energy_above_hull_meV_per_atom": 89, "magnetic_order": "ferrimagnetic", "kind_of_order_is_decided_in_this_method": false}, "notes_on_the_results": {"notes": ["The remaining notes are on the crystal's structure and ground state.", "The magnetic order is undecided, since the lowest states are too close to rank with confidence."]}, "run_times": {"this_property": ["Our DFT code, r²SCAN single point with Bader charges (10 atoms, 512 k-points, spin-polarised): 58 s on 4 vCPUs (AMD EPYC)."]}}